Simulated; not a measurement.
{"formula": "CuAlBr4", "space_group": "P-42c", "property": "point defect", "of": {"defect": "Mg on Al's site"}, "method": {"name": "DD-RSH-CAM supercell at one k-point, with the atoms held where r²SCAN+rVV10 left them after a search in PBEsol, and corrected for its size", "program": "VASP 6.6.1, with our DFT code for the band gap and the permittivities, and pydefect 0.10.1 for the correction", "known_error": "Four deep acceptors' levels were 0.4 to 1.2 eV deeper than measured."}, "notes": ["Charges from +1 to −1 were calculated, in a supercell of 48 atoms whose images lie 11.2 Å apart. There, at one mean-value k-point, away from Γ, VASP relaxed nine defect structures with PBEsol, and then, with r²SCAN+rVV10, the best at each charge that the defect held. A relaxation stops, often at its first step in the second functional, once it is predicted to gain under 4 meV more in the first or 8 meV in the second, and that gain is counted. One that runs out of steps may have up to 50 meV left. The size correction (after Kumagai and Oba) uses a static permittivity of 4.6 to 5.6 by axis.", "Only the nearest neighbours are listed, so longer bonds may be left out.", "The remaining notes are on the crystal's structure and ground state.", "r²SCAN+rVV10 puts Cu's and Ag's filled d levels too high, so such a compound's gap is typically 1 to 2 eV too narrow, and can close."], "values": {"host_band_gap_eV": 6.12, "stable_charges": [0, -1], "further_charges_may_be_stable": true, "transition_levels": [{"charges": "0/-1", "above_valence_band_eV": 2.84, "below_conduction_band_eV": 3.28}]}, "structure": {"cell": {"a": 5.617, "c": 10.573}, "sites": [["Cu", "2e", 0, 0, 0], ["Al", "2b", 0.5, 0, 0.25], ["Br", "8n", 0.2479, 0.265, 0.6267]], "relaxed_in": "r²SCAN+rVV10", "starting_structure": "a measured one from the Crystallography Open Database"}, "ground_state": {"method": "r²SCAN+rVV10", "program": "our DFT code", "energy_above_hull_meV_per_atom": 0, "magnetic_order": "none"}, "notes_on_the_results": {"notes": ["VASP then ran DD-RSH-CAM on three of the defect's structures and on the perfect cell, with the atoms held. Those are the states that were stable in r²SCAN or might become so, and the hybrid hasn't tested any other charge. The valence-band top is the perfect cell's highest level, moved by r²SCAN's step from its k-point to the true top, and the gap of 6.1 eV is DD-RSH-CAM's by our DFT code. DD-RSH-CAM's share of exact exchange falls from 100% at short range to 28% at long range, which is the inverse of the crystal's electronic permittivity, and is half way between at 0.4 Å. In our tests DD-RSH-CAM gives Cu₂O its measured gap, but makes those of CuCl, CuBr and CuI 0.5 to 0.8 eV too wide.", "As the Fermi level rises through the gap, the defect's charge goes from 0 to −1. (0/−1) lies 2.84 eV above the valence-band top and 3.28 eV below the conduction-band bottom. No positive state was found to be stable in the gap (but no starting structure put a second hole into the first one's distortion).", "Counting from the valence-band top, the study from r²SCAN+rVV10's energies, in HSE06's gap of 4.0 eV, has (0/−1) at 1.10 eV. That puts (0/−1) 2.89 eV below HSE06's conduction-band bottom. That study's energy at a charge of 0 isn't plain r²SCAN's, whose self-interaction tends to spread a carrier. The trapped hole's energy is taken from its orbital, as calculated in the same structure without that carrier.", "At a charge of −1, it has 4 Br at 2.48 Å, where Al had 4 Br at 2.32 Å. At a charge of 0, with one unpaired electron and 94% of the atoms' spin on one Cu, it has 4 Br at 2.46 to 2.56 Å, where Al had 4 Br at 2.32 Å.", "With self-interaction taken out, the study in r²SCAN traps a hole 1.10 eV from the valence-band top, at a charge of 0. Methods can differ by half an eV or more on such a carrier, even on one structure."]}, "run_times": {"this_property": ["Our DFT code, r²SCAN DFPT permittivity and Born charges with their ground state (12 atoms, 75 k-points, further k-points of its own for the field's response): 14 s on 16 vCPUs (AMD EPYC).", "Our DFT code, RPA@r²SCAN dielectric matrix at one q-point with its ground state (12 atoms, 2 k-points, 1,392 empty bands, 150 eV screening cutoff): 35 s on 16 vCPUs (AMD EPYC).", "Our DFT code, DD-RSH-CAM single point (12 atoms, 32 k-points): 49 s on 16 vCPUs (Intel Xeon).", "Our DFT code, DD-RSH-CAM's screened stand-in single point with band energies (12 atoms, 32 k-points, bands at 1 k-point): 55 s on 16 vCPUs (Intel Xeon).", "Our DFT code, r²SCAN single point, 2 runs (12 atoms): 8 s (36 k-points) and 15 s (128 k-points) on 4 vCPUs (AMD EPYC).", "Our DFT code, r²SCAN single point with band energies, 3 runs (12 atoms): from 6 s (36 k-points, bands at 6 k-points) to 17 s (36 k-points, bands at 43 k-points) on 4 vCPUs (AMD EPYC), summing to 37 s.", "Our DFT code, HSE06 single point with band energies (12 atoms, 32 k-points, bands at 1 k-point): 52 s on 16 vCPUs (AMD EPYC).", "Our DFT code, r²SCAN DFPT Γ-point phonons, permittivity and Born charges with their ground state (12 atoms, 75 k-points, further k-points of its own for the field's response): 38 s on 16 vCPUs (AMD EPYC).", "pydefect, finite-size charge corrections, 14 runs: 1 to 2 s each on 4 vCPUs, summing to 27 s.", "Its runs, timed or not, include those on the perfect crystal, and the semilocal search for the defect's structures."]}}